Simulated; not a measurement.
{"property": "how strain changes a hop's barrier", "host": "polar Hf0.5Zr0.5O2 with its cations ordered", "formula": "HfZrO4", "defect": "an interstitial Fe", "symbol": "Fe_i", "method": "Plane-wave PAW DFT, in a supercell of 144 sites with one k-point away from Γ, Gaussian smearing of 0.01 eV and no symmetry, at 0 K and without vibrations, dispersion or spin–orbit coupling. The starts are the lowest form and the highest saddle of the lowest path for long-range travel that a search with elastic bands had found in r²SCAN, without strain and with an older build. r²SCAN relaxed the atoms to 0.005 eV/Å without strain, and to 0.01 at each strain of the series. The saddle, to twice those forces, came from a minimum-mode search that tested its curvature and order once but not its ends, and was mostly followed by relaxations across that mode and our own Newton steps along it. HSE06 and PBEsol each moved the atoms again, without strain. Each method has its own lattice and elastic constants, and its cutoff's middle is 570 eV in r²SCAN, 510 eV in HSE06 and 510 eV in PBEsol. Each relaxed cell was searched for lower electronic states, with an open shell's net spin held. A strained one starts from the unstrained structure and magnetic order, so another form may come lower under strain. Dipoles come from the stress less the perfect supercell's, averaged over the defect's own symmetry. Charged formation energies have Kumagai and Oba's correction, with r²SCAN's static permittivity and its slope in the strain. Their dipoles take the band edge's own slope, in place of the program's estimated offset. A barrier is a plain difference of energies.", "known_error": "This kind missed its check against measurements. The main methods missed five measured migration volumes, all small, by 93% of their mean size on average. Only one was in a host with a gap, germanium, where r²SCAN has the right sign but over twice the size. No saddle's anisotropy was checked. A migration volume can depend on the supercell's size, mostly in oxides and Ge. In r²SCAN a larger supercell changed 13 of 77 migration volumes by over 10% and 0.5 Å³, with a median of 19% among those. Ten of them were among the 32 in oxides, and two among the five in Ge.", "definitions": "Strain and stress are positive in tension. The conventional cell's a lies along x and its b in the plane of x and y, and tensors are listed as xx, yy, zz, yz, xz and xy. The elastic dipole is minus the formation energy's slope in the strain, with the atoms' chemical potentials fixed. The relaxation volume is that energy's slope in the pressure, where 1 Å³ is 6.24 meV/GPa. It's the crystal's change of volume at a fixed number of sites. An atom's listed neighbours are only its nearest, and may leave out bonds that are over about a tenth longer. A charged defect's values depend on where its electrons go, and have the Fermi level tied to the valence band's top unless they name the conduction band. Where a strain splits either edge, dipoles and slopes take its mean. The barrier is the saddle's energy over the lowest form's, which needn't lie beside it, and leaves out the defect's formation. The migration dipole is the saddle's less the mean over the lowest form's orientations, and a positive migration volume means that pressure raises the barrier. Under biaxial strain the crystal is a film on the named plane with a free face, and under uniaxial stress a bar along the named direction with free sides, both by linear elasticity.", "notes": ["By the search, a change of spin on the way could lower the barrier.", "Another saddle on the path lay within 0.15 eV of this one, and could become the highest under strain.", "Another form lay within 0.15 eV of the lowest, and could fall below it under strain.", "This charge needn't be the stable one at a given Fermi level.", "Without strain, one such path runs only along one line, or any equivalent one, and the search found none as low that spreads further.", "All the methods share a supercell and k-point that needn't have the host's symmetry. Where an unpaired electron has nearly equal orbitals to choose from, that can pick one or turn the dipole."], "host_crystal": {"space_group": "Pc", "a_b_c_Å": {"r²SCAN": [5.265, 5.051, 5.078], "HSE06": [5.256, 5.046, 5.072], "PBEsol": [5.242, 5.034, 5.056]}, "β_in_r²SCAN_degrees": 90.2, "volume_per_atom_Å3": {"r²SCAN": 11.25, "HSE06": 11.21, "PBEsol": 11.12}, "bulk_modulus_GPa": {"r²SCAN": 214, "HSE06": 215, "PBEsol": 215}, "elastic_constants_in_r²SCAN_GPa": {"C11": 374, "C12": 143, "C13": 108, "C15": -1, "C22": 404, "C23": 130, "C25": 3, "C33": 395, "C35": 2, "C44": 92, "C46": -2, "C55": 89, "C66": 130}, "band_gap_eV": {"r²SCAN": 4.47, "HSE06": 5.63, "PBEsol": 3.93}, "gap_under_pressure_meV_per_GPa": {"r²SCAN": 13.0, "HSE06": 10.9, "PBEsol": 14.0}}, "lowest_form": {"charge": 3, "net_spin_μB": 1, "structure_in_r²SCAN": {"point_group_within_0.04_Å": "1", "in_words": "One Fe lies between the sites, with 6 O at 1.83 to 1.98 Å and 1 Hf at 2.55 Å. The host's other largest moves are O by 0.65 Å, Zr by 0.33 Å and Hf by 0.31 Å. The largest moments, in μB, are 0.91 on Fe.", "nearest_atoms_Å": ["Fe 0.00 0.00 0.00", "O -1.28 -0.86 -0.99", "O 0.04 -1.33 1.36", "O 1.09 1.19 1.00", "O 0.52 1.18 -1.41", "O -1.35 1.19 0.83", "O 1.24 -1.29 -0.85", "Hf 2.53 0.26 -0.22", "Zr -0.73 0.13 2.60"]}, "Bader_charges_and_volumes_in_r²SCAN": "Fe +1.45 e and 6.8 Å³; the perfect host's Hf +2.73 e and 9.8 Å³; the perfect host's O -1.36 e and 12.0 Å³; the perfect host's Zr +2.70 e and 9.9 Å³", "elastic_dipole_eV": {"r²SCAN": [33.7, 12.6, 16.1, -0.7, -4.3, 0.0], "HSE06": [35.7, 12.2, 17.1, -0.8, -4.7, 0.1], "PBEsol": [30.0, 11.4, 14.5, -0.4, -4.1, 0.1]}, "relaxation_volume_Å3": {"r²SCAN": 16.1, "HSE06": 17.0, "PBEsol": 14.0}, "relaxation_volume_with_the_Fermi_level_at_the_conduction_band_Å3": {"r²SCAN": 22.3, "HSE06": 22.2, "PBEsol": 20.7}}, "saddle": {"charge": 3, "net_spin_μB": 1, "structure_in_r²SCAN": {"point_group_within_0.04_Å": "1", "in_words": "One Fe lies between the sites, with 4 O at 1.77 to 1.88 Å and 1 Zr at 2.45 Å. The host's other largest moves are Zr by 0.53 Å, O by 0.45 Å, Hf by 0.41 Å and O by 0.40 Å. The largest moments, in μB, are 0.79 on Fe.", "nearest_atoms_Å": ["Fe 0.00 0.00 0.00", "O -1.57 0.31 0.74", "O 1.00 1.22 0.82", "O -0.10 -1.77 -0.21", "O -0.39 0.93 -1.59", "Zr -1.54 -0.90 -1.68", "Hf 2.02 -0.65 1.50"]}, "Bader_charges_and_volumes_in_r²SCAN": "Fe +1.35 e and 8.1 Å³", "elastic_dipole_eV": {"r²SCAN": [27.9, 10.9, 14.1, 7.9, 9.9, 4.6], "HSE06": [29.5, 11.6, 16.1, 7.9, 10.2, 4.4], "PBEsol": [24.2, 9.3, 10.7, 7.1, 9.5, 4.9]}, "relaxation_volume_Å3": {"r²SCAN": 13.5, "HSE06": 14.7, "PBEsol": 10.9}, "relaxation_volume_with_the_Fermi_level_at_the_conduction_band_Å3": {"r²SCAN": 19.7, "HSE06": 19.9, "PBEsol": 17.7}}, "hop": {"largest_moves_between_its_ends": "Fe by (1.1, -0.2, -1.5) Å and O by (0.1, 0.1, -0.8) Å", "barrier_eV": {"r²SCAN": 3.21, "HSE06": 3.47, "PBEsol": 3.09}, "migration_dipole_eV": {"r²SCAN": [-5.9, -1.7, -2.0, 7.9, 14.2, 4.6], "HSE06": [-6.2, -0.7, -1.0, 7.9, 14.9, 4.4], "PBEsol": [-5.8, -2.1, -3.9, 7.1, 13.7, 4.9]}, "migration_volume_Å3": {"r²SCAN": -2.6, "HSE06": -2.4, "PBEsol": -3.1}, "slopes_of_the_barrier": {"meV_per_%_of_biaxial_strain": {"(0 0 1)": {"r²SCAN": 63, "HSE06": 66, "PBEsol": 53}}, "meV_per_%_of_strain_under_uniaxial_stress": {"[1 0 0]": {"r²SCAN": 46, "HSE06": 57, "PBEsol": 40}}}, "classical_rates_with_an_assumed_prefactor_of_1e13_per_s": {"at_400_°C": {"log10_of_hops_per_s": {"r²SCAN": -11.0, "HSE06": -13.0, "PBEsol": -10.1}, "factor_at_1_GPa_of_pressure": {"r²SCAN": 1.3, "HSE06": 1.3, "PBEsol": 1.4}, "range_of_the_methods_in_decades": 2.9}}}, "agreement_of_the_methods": "Each of the defect's volumes and slopes has 3 methods. Of the 7 that aren't close to zero, they agree on every sign, and their range is a median 20% of the largest size.", "series_in_r²SCAN": {"hydrostatic_pressure": {"volume_change_%": [-1.5, 0.0, 1.5], "pressure_GPa": [3.35, 0.0, -3.07], "lowest_form": {"mean_distance_from_Fe_to_its_6_nearest_O_Å": [1.914, 1.918, 1.922]}, "saddle": {"mean_distance_from_Fe_to_its_4_nearest_O_Å": [1.795, 1.8, 1.807]}, "barrier_eV": [3.156, 3.21, 3.264]}, "biaxial_strain_on_(0 0 1)": {"strain_%": [-2.0, -1.0, 0.0, 1.0, 2.0], "stress_GPa": [-10.07, -4.84, 0.0, 4.34, 8.03], "volume_change_per_unit_strain": 1.4, "lowest_form": {"mean_distance_from_Fe_to_its_6_nearest_O_Å": [1.911, 1.914, 1.918, 1.922, 1.926]}, "saddle": {"mean_distance_from_Fe_to_its_4_nearest_O_Å": [1.785, 1.793, 1.8, 1.808, 1.818]}, "barrier_eV": [3.084, 3.148, 3.21, 3.277, 3.344]}, "uniaxial_stress_along_[1 0 0]": {"strain_%": [-1.0, 0.0, 1.0], "stress_GPa": [-3.23, 0.0, 3.01], "volume_change_per_unit_strain": 0.53, "lowest_form": {"mean_distance_from_Fe_to_its_6_nearest_O_Å": [1.917, 1.918, 1.918]}, "saddle": {"mean_distance_from_Fe_to_its_4_nearest_O_Å": [1.796, 1.8, 1.805]}, "barrier_eV": [3.169, 3.21, 3.262]}}, "run_times": ["r²SCAN relaxation and search for lower states of the perfect supercell, in the DFT code (144 atoms): 185 s on 8 vCPUs (AMD EPYC).", "r²SCAN relaxation and search for lower states, in the DFT code (145 atoms): 556 s on 8 vCPUs (AMD EPYC).", "r²SCAN relaxations and searches for lower states under strain of the perfect supercell, in the DFT code, 3 runs (144 atoms): 378 to 863 s each on 8 vCPUs (AMD EPYC).", "r²SCAN relaxations and searches for lower states under strain, in the DFT code (145 atoms): 11,408 s on 8 vCPUs (Intel Xeon).", "r²SCAN saddle search and search for lower states, in the DFT code (145 atoms): 4,691 s on 8 vCPUs (AMD EPYC).", "r²SCAN saddle searches and searches for lower states under strain, in the DFT code (145 atoms): 15,800 s on 8 vCPUs (Intel Xeon).", "HSE06 relaxation and search for lower states of the perfect supercell, in the DFT code (144 atoms): 38 s on one H100.", "HSE06 relaxation and search for lower states, in the DFT code (145 atoms): 4,604 s on 16 vCPUs (AMD EPYC 9755).", "HSE06 saddle search and search for lower states, in the DFT code (145 atoms): 5,166 s on 16 vCPUs (AMD EPYC 9755).", "PBEsol relaxation and search for lower states of the perfect supercell, in the DFT code (144 atoms): 92 s on 8 vCPUs (AMD EPYC).", "PBEsol relaxation and search for lower states, in the DFT code (145 atoms): 1,579 s on 8 vCPUs (Intel Xeon).", "PBEsol saddle search and search for lower states, in the DFT code (145 atoms): 2,044 s on 8 vCPUs (Intel Xeon)."]}